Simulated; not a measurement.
{"formula": "La2MgIn", "space_group": "P4/mmm", "property": "relaxed structure and formation energy", "method": {"name": "r²SCAN", "program": "dft", "known_error": "On alloys and other crystals with few anions or none in our tests, it missed measured formation enthalpies by 0.05 eV per atom and volumes by 1.5% on average. Its competing phases and elements may have used any of our builds. Put on one zero, their energies agreed within 0.13 meV per atom in nine of ten, but about one magnetic run in fifty ended in another state."}, "notes": ["The hull is built from a list of measured and predicted phases of these elements, in the same method. Most of those were relaxed by a learned potential and then loosely by DFT, which in a few left the potential's cell as it was.", "The states at the Fermi level are averaged over about 0.1 eV.", "The formation energy is relative to double hcp La, hcp Mg and tetragonal In."], "caution": "Some of these results are doubtful; see the notes after them.", "values": {"formation_energy_eV_per_atom": -0.397, "energy_above_hull_meV_per_atom": 26, "cohesive_energy_eV_per_atom": 3.39, "band_gap_eV": 0.0, "states_at_fermi_level_per_eV_per_atom": 0.86, "unenhanced_sommerfeld_coefficient_mJ_per_K2_per_mol_of_atoms": 2.03, "density_g_per_cm3": 5.54, "volume_Å3_per_atom": 31.22, "magnetic_order": "antiferromagnetic", "kind_of_order_is_decided_in_this_method": false, "net_moment_μB_per_formula_unit": 0.0, "dimensions_of_bonding": 3, "is_polar": false, "nearest_neighbours_Å": {"La–In": 3.44, "La–Mg": 3.44}, "neighbours": {"La": "4 Mg at 3.44 Å, 4 In at 3.44 Å and 4 La at 3.91 Å", "Mg": "8 La at 3.44 Å", "In": "8 La at 3.44 Å"}, "shortest_distances_of_other_pairs_Å": {"Mg–In": 3.91}, "lowest_mixture_of_other_formulas": [{"formula": "LaMgIn", "space_group": "P-62m", "share_of_atoms": 0.45, "formation_energy_eV_per_atom": -0.542, "structure_is_by_analogy": true}, {"formula": "La3In", "space_group": "P6_3/mmc", "share_of_atoms": 0.4, "formation_energy_eV_per_atom": -0.392, "structure_is_by_analogy": true}, {"formula": "LaMg2", "space_group": "Fd-3m", "share_of_atoms": 0.15, "formation_energy_eV_per_atom": -0.15, "structure_is_by_analogy": true}], "energy_above_that_mixture_meV_per_atom": 26}, "structure": {"cell": {"a": 5.531, "c": 4.081}, "sites": [["La", "2e", 0, 0.5, 0.5], ["Mg", "1a", 0, 0, 0], ["In", "1c", 0.5, 0.5, 0]], "relaxed_in": "r²SCAN", "before_relaxation": {"source": "a calculated one from the Open Quantum Materials Database", "space_group": "P4/mmm", "cell": {"a": 5.532, "c": 4.026}, "sites": [["La", "2e", 0, 0.5, 0.5], ["Mg", "1a", 0, 0, 0], ["In", "1c", 0.5, 0.5, 0]]}}, "notes_on_the_results": {"notes": ["DFT reaches this structure both by itself and after a learned potential has taken the relaxation's first steps. No distortion of lower symmetry was looked for, except any that an order of spins or orbitals brings, so the crystal may be unstable against one.", "Its moments are too faint for the states to be ranked, so the kind of order isn't decided.", "Another structure of this formula, one built by analogy with a form of Pr₂MgIn, in space group Fm-3m, lies 15 meV per atom below the crystal. That structure has a formation energy of −0.412 eV per atom and 31.0 Å³ per atom, and is listed with 4 atoms in its primitive cell. On its own mesh of k-points, that structure's gap is zero in r²SCAN.", "The La₃In in the mixture lies 6 meV per atom below a measured form, which is in space group Pm-3m (COD 1538828).", "DFT often gives a metal weak moments that the real one lacks, so this one's may not be real."]}, "run_times": {"relaxation_and_ground_state": ["The learned potential PET-MAD, first guess at the structure, which DFT may not use (4 atoms): 12 s on 4 vCPUs (AMD EPYC).", "r²SCAN single point, 31 runs: from 6 s (4 atoms, 250 k-points, light settings) to 33 s (8 atoms, 128 k-points, spin-polarised, light settings) on 4 vCPUs, summing to 6.2 min.", "r²SCAN single point (8 atoms, 810 k-points, spin-polarised): 13 s on 16 vCPUs (AMD EPYC).", "r²SCAN relaxation, 5 runs: from 8 s (4 atoms, 175 k-points, 3 steps) to 27 s (4 atoms, 320 k-points, spin-polarised, 5 steps) on 4 vCPUs (Intel Xeon), summing to 87 s.", "r²SCAN relaxation, 5 runs: from 12 s (4 atoms, 1,620 k-points, 5 steps) to 45 s (8 atoms, 810 k-points, spin-polarised, 9 steps) on 16 vCPUs (AMD EPYC), summing to 1.8 min.", "r²SCAN single point with band energies (8 atoms, 810 k-points, bands at 108 k-points, spin-polarised): 26 s on 16 vCPUs (AMD EPYC).", "Together these used 71 vCPU-minutes."]}}